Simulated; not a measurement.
{"formula": "Ba3V4O13", "space_group": "C2/c", "property": "the electronic and static permittivities, Born charges and optical vibrations at Γ", "method": {"name": "the dielectric response, starting from the crystal as relaxed in LDA", "program": "our DFT code", "run_in": "LDA", "as_run": ["Our DFT code calculated the response to a field and the vibrations at Γ by perturbation theory in LDA, for the relaxed crystal."], "by_quantity": ["birefringence: LDA, of the electrons alone, at long wavelengths; in size", "refractive index: LDA, of the electrons alone, at long wavelengths"], "in_general": "Perturbation theory gives the electronic permittivity and, except in most magnets, the Born charges. Where it can't take the ground state's functional, another stands in. Harmonic vibrations give the ions' part. Against measurements, r²SCAN's electronic permittivity was typically 5% off (HSE06's 2%), at worst 31% high or 66% low, and the top frequency 3%. Across 120 crystals, r²SCAN's static permittivity was typically 4% off below 20, and 21% above. Our DFT code gives the electrons' response and force constants. A repeat uses VASP. Our own scripts take slopes where runs give only forces or Berry phases, impose symmetry and sum rules, find the modes, and apply Gonze and Lee's formulas."}, "notes": ["Our DFT code calculated the response to a field and the vibrations at Γ by perturbation theory in LDA, for the relaxed crystal."], "values": {"electronic_permittivity": 3.7, "static_permittivity": 9.9, "refractive_index": 1.924, "birefringence": 0.062, "lowest_optical_vibration_at_Γ_in_cm⁻¹": 53, "highest_vibration_at_Γ_without_the_longitudinal_shift_in_cm⁻¹": 970, "highest_vibration_at_Γ_with_the_longitudinal_shift_in_cm⁻¹": 988}, "structure": {"cell": {"a": 15.663, "b": 8.668, "c": 10.007, "beta": 111.9}, "sites": [["Ba", "4e", 0, 0.0997, 0.25], ["Ba", "8f", 0.2033, 0.1706, 0.6913], ["V", "8f", 0.0912, 0.1937, 0.0011], ["V", "8f", 0.1122, 0.4752, 0.3679], ["O", "4e", 0, 0.4229, 0.25], ["O", "8f", 0.0209, 0.1593, 0.5434], ["O", "8f", 0.1142, 0.3965, 0.0032], ["O", "8f", 0.1297, 0.097, 0.8901], ["O", "8f", 0.1454, 0.1334, 0.1709], ["O", "8f", 0.1629, 0.3114, 0.4352], ["O", "8f", 0.169, 0.4503, 0.7752]], "relaxed_in": "LDA", "starting_structure": "a measured one from the Crystallography Open Database"}, "notes_on_the_results": {"notes": ["Electronic permittivity ε∞, with the ions held: 3.80 along b, and from 3.56 to 3.74 in the plane of a and c, with a mean of 3.70. Well below the gap and above the vibrations, the mean gives a refractive index of 1.924, and the birefringence is 0.062.", "Born charges in e, as means over directions, with their range over an element's sites: Ba +2.74 to +3.10, V +3.25 to +3.66, O −2.07 to −1.53.", "Static permittivity, with the ions free and the cell held: 10.4 along b, and from 9.16 to 10.2 in the plane of a and c, with a mean of 9.92. Of the 6.21 that the ions add to the mean, 0.81 comes from the vibration at 57 cm⁻¹ (kinetic energy 57% O, 23% Ba and 20% V), 0.72 from that at 126 cm⁻¹ (52% Ba, 35% O and 13% V) and 0.60 from that at 145 cm⁻¹ (41% Ba, 35% O and 24% V). The lowest vibration that adds 0.1 or more is at 55 cm⁻¹ (49% Ba and 46% O), and adds 0.26. The polar vibrations' mean frequency, weighted by what each adds and taken over inverse squares, is 99 cm⁻¹.", "Optical vibrations at Γ, without the longitudinal shift, run from 53 to 970 cm⁻¹, and number 117. The lowest one's kinetic energy is 70% O and 27% V, and the highest one's 77% O and 23% V. With the field that a long polar wave brings, the highest frequency in any direction is 988 cm⁻¹."]}, "run_times": {"this_calculation": ["Our DFT code, LDA DFPT Γ-point phonons, permittivity and Born charges with their ground state (40 atoms, 18 k-points, further k-points of its own for the field's response): 85 s on 16 vCPUs (AMD EPYC)."]}}